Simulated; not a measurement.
{"formula": "RbNiScF6", "space_group": "Imma", "property": "magnetic ground state among collinear orders", "method": {"name": "r²SCAN+U (U = 2.4 eV on Ni)", "program": "dft", "known_error": "On oxides and halides with a U in our tests, it told rightly whether a magnet has a net moment or is an antiferromagnet in 158 of 184, missed measured ordered moments by 0.3 μB on average, and gave an order to 10 of 11 that really have none. Its competing phases and elements may have used any of our builds. Put on one zero, their energies agreed within 0.13 meV per atom in nine of ten, but about one magnetic run in fifty ended in another state."}, "notes": ["The moments are spins alone, and a site's is that within a sphere whose radius is about 0.4 of its atom's shortest bond.", "In our tests on five chlorides and bromides, the gap in r²SCAN with a U was up to 1.5 eV too narrow. We have tested no fluoride, whose gap may be several eV too narrow."], "caution": "Some of these results are doubtful; see the notes after them.", "values": {"magnetic_order": "antiferromagnetic", "kind_of_order_is_decided_in_this_method": true, "net_moment_μB_per_formula_unit": 0.0, "site_moments_μB": {"Ni": [1.74, -1.74]}, "list_of_orders": [{"order": "spins opposed in all of the Ni–Ni pairs at 3.66 Å and none at 6.50 Å", "energy_meV_per_magnetic_atom": -8.4}, {"order": "spins opposed in all of the Ni–Ni pairs at 3.66 Å and half at 6.50 Å", "energy_meV_per_magnetic_atom": -8.3}, {"order": "the ground state's order (spins opposed in all of the Ni–Ni pairs at 3.66 Å and all at 6.50 Å)", "energy_meV_per_magnetic_atom": -8.2}, {"order": "spins opposed in half of the Ni–Ni pairs at 3.66 Å and half at 6.50 Å", "energy_meV_per_magnetic_atom": -4.2}, {"order": "parallel spins", "energy_meV_per_magnetic_atom": 0}]}, "structure": {"cell": {"a": 7.31, "b": 7.589, "c": 10.552}, "sites": [["Rb", "4e", 0, 0.25, 0.5833], ["Ni", "4c", 0.25, 0.25, 0.25], ["Sc", "4a", 0, 0, 0], ["F", "4e", 0, 0.25, 0.317], ["F", "4e", 0, 0.25, 0.9293], ["F", "16j", 0.2004, 0.0593, 0.1212]], "relaxed_in": "r²SCAN+U (U = 2.4 eV on Ni)", "starting_structure": "a calculated one from the Alexandria database"}, "ground_state": {"method": "r²SCAN+U", "program": "dft", "energy_above_hull_meV_per_atom": 30}, "notes_on_the_results": {"notes": ["By their coarse meshes of k-points, the list's energies can be several meV off.", "Spins are opposed in all of the Ni–Ni pairs at 3.66 Å. The spins form alternating (101) layers, 3.0 Å apart.", "This is the lowest state found from eight collinear starts. The list's distances and energies, per Ni, are from rougher runs with fewer k-points, on the structure relaxed from parallel spins. With the full k-points, and relaxed only where that promised a gain, this state lies 8.2 meV per Ni below parallel spins. Relaxing this order promised next to no gain, so its structure is the one to which the parallel start relaxed. The order that is lowest in the list has no final run to set against this one, so the pattern of the opposed spins is in doubt. The list leaves out further states, from −0.4 up."]}}